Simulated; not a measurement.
{"formula": "Nb3Ru4Cu", "space_group": "I4/mmm", "property": "phonon-limited electrical resistivity", "method": {"name": "Harmonic phonons and their coupling to the electrons by linear response in r²SCAN, without spin–orbit coupling, and then the Boltzmann equation, whose result our own script scales to the converged plasma energy", "program": "dft", "known_error": "In our tests it gave 0.35 to 1.6 times the measured resistivities of 37 compounds, and typically 0.85 times."}, "notes": ["Its metals are perfectly ordered here, and a real alloy of them may not be. The resistivity is the ordered model's. Scattering by disorder is left out, and can far outweigh the phonons', so the disordered alloy's may be many times higher.", "The mesh of phonons stands for a supercell 11 Å wide. The electrons' smearing of 0.4 eV, with which the phonons were calculated, can hide a weak charge-density wave. For the sums over the Fermi surface, the phonons and their coupling were interpolated onto a much denser mesh.", "The resistivity that is given without an axis is the inverse of the conductivity's mean over directions, the mean free path is a mean too, and the plasma energy a root mean square.", "In our tests on 20 superconductors, λ in r²SCAN was typically 1.5 times the value inferred from experiment."], "caution": "Some of these results are doubtful; see the notes after them.", "values": {"resistivity_300K_microohm_cm": 30, "resistivity_by_axis_300K_microohm_cm": {"a": 31, "c": 30}, "resistivity_rise_300K_percent_per_K": 0.37, "resistivity_77K_microohm_cm": 4.2, "resistivity_of_8nm_wire_along_best_of_three_axes_300K_microohm_cm": 69, "current_weighted_mean_free_path_300K_nm": 20, "drude_lifetime_300K_fs": 21, "electronic_thermal_conductivity_by_wiedemann_franz_300K_W_per_m_K": 24, "plasma_energy_eV": 2.8, "plasma_energy_by_axis_eV": {"a": 2.8, "c": 2.8}, "root_mean_square_fermi_speed_1e6_m_per_s": 0.35, "states_of_both_spins_at_fermi_level_per_eV_per_atom": 0.37, "electron_phonon_coupling_lambda": 0.5, "transport_electron_phonon_coupling": 0.34, "phonon_energy_below_which_half_of_the_transport_coupling_lies_meV": 19, "phonon_energy_below_which_half_of_the_resistivity_at_77K_lies_meV": 17}, "structure": {"cell": {"a": 4.421, "c": 12.297}, "sites": [["Nb", "2a", 0, 0, 0], ["Nb", "4e", 0, 0, 0.2595], ["Ru", "8g", 0, 0.5, 0.1263], ["Cu", "2b", 0, 0, 0.5]], "relaxed_in": "r²SCAN", "starting_structure": "a guess, made by putting other elements into another crystal's structure, and relaxing or resizing it with learned potentials"}, "ground_state": {"method": "r²SCAN", "program": "dft", "energy_above_hull_meV_per_atom": 0, "magnetic_order": "none"}, "notes_on_the_results": {"notes": ["The density of states is averaged over much less than 0.1 eV, and a mean over that range differs from it.", "In μΩ cm, the resistivity is 1207 times the transport coupling, λ_tr, over the square of the plasma energy in eV, times 0.95 for how fully 300 K excites the phonons, and times 0.60 for the rest: the current favours the states that scatter least, and the bands change within kT of the Fermi level. The rise with temperature and the value at 77 K are by Ziman's formula, which at 77 K lay 10 to 80% above the full Boltzmann equation in our tests.", "The wire is a square one along c, the best of three directions at right angles, whose walls scatter every electron diffusely. Wires in other directions may differ: in our two tests on cubic metals, they gave up to 7% more in NiAl, and about twice as much in ReO₃.", "The mean free path isn't scaled to the converged plasma energy, and its convergence with the mesh for the Fermi surface wasn't checked. With an eighth of the points on the mesh for the Fermi surface, the resistivity comes out 2% lower, and changes by up to 2% along single directions, and the wire's differs by 4%. The full mesh's density of states is within 3% of the converged one. The phonons' own mesh wasn't refined. The phonons were calculated directly at none of the wavevectors that would double the primitive cell, so an instability there could be missed."]}, "run_times": {"this_property": ["r²SCAN single point, 2 runs (8 atoms): 6 s (75 k-points) and 18 s (800 k-points) on 4 vCPUs (Intel Xeon).", "r²SCAN relaxation (8 atoms, 288 k-points, 2 steps): 12 s on 4 vCPUs (Intel Xeon).", "r²SCAN DFPT electron–phonon coupling with its ground state, Boltzmann resistivity and Eliashberg equations (8 atoms, 243 k-points, 9-point q-mesh, 4,608-point fine k- and q-mesh): 23 min on 60 vCPUs (Intel Xeon).", "Together these used 23 vCPU-hours."]}}